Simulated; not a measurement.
{"material": "ScB₂ on AlN(0001)", "family": "contacts to nitride semiconductors", "design": {"semiconductor": "AlN", "face": "(0001)", "contact": "ScB2"}, "name": "ScB₂ on AlN(0001)", "semiconductor": "AlN", "semiconductor_face": "(0001)", "contact": "ScB2", "contact_structure": "relaxed from COD 1510831", "contact_space_group": "P6/mmm", "spin": "none, so any magnetic order is left out", "terminating_element": null, "segregated_element": null, "method": "Periodic cells of alternating semiconductor and contact, each with two interfaces and its own orientation of the contact, which takes the strain. The learned potential PET-MAD chose each cell's endings and arrangement. Our DFT code then relaxed all but the semiconductor's middle in r²SCAN (PAW, 480 eV). A barrier joins r²SCAN's Fermi level to the bulk's HSE06 band edges through the electrostatic potential in that middle, with spin–orbit coupling in the valence edge. It is the named face's, and the interface energy is the mean of that face's and the opposite one's. The interface energy is against the bulk semiconductor and the strained contact, whose strain energy is the learned potential's, at the chemical potentials given, which are in the middle of any range that is left free, and against the pure element for any added atoms. That with no reservoir has each cell at the potentials that favour it least, of those that the two crystals allow. A relaxation has settled once its forces are under 0.12 eV/Å and the next step promises under 0.03 eV, or once they are under 0.35 eV/Å and two steps have gained under 0.03 eV.", "check_against_measurements": {"summary": "This method failed its comparison with measurements on such contacts. Against published electron barriers of 13 contacts on GaN and AlN, it was 1.16 eV off (root mean square), though studies of n-type and p-type layers differ by more than that among themselves. Within one study, the difference between two contacts was 1.00 eV off, which is worse than the 0.42 eV of predicting none. AlGaN₂, BN, most compounds and interface energies are unchecked. That comparison came before the search was made to favour stoichiometric faces, and a rerun of most of its cases was still worse than predicting none. The calculated gaps of GaN and AlN are 3.15 and 5.61 eV, against a measured 3.43 (Liu et al., MRS Proceedings) and 6.02 (Physical Review B 82, 075208, 2010). So these values are this method's, and aren't known to be a real contact's.", "properties": {}}, "notes": ["with one cell, the barrier is that of the arrangement found, and another search could give a different one", "on this polar face the barrier is rough, as the potential's slope in the semiconductor's middle is followed in a straight line to the face", "every interface is clean and at 0 K; the search lets the outer 3 to 4 Å of each crystal mix, which for a reactive metal can take up most or all of the contact, as that may be only 11 Å thick", "the search is short and can miss the lowest arrangement, and the barriers have no image lowering or band bending", "the k-mesh is shifted to leave out the zone's centre, so states at a band's very edge aren't sampled; a negative barrier means that the Fermi level lies in the band, and its size is rough", "VASP supplied the band edges' small steps from the k-mesh to the true extrema, and the spin–orbit shift", "in choosing the cells, any more or less N than a stoichiometric face has was priced at whichever end of the semiconductor's range of chemical potentials favours it least", "the search could add or remove outer atoms, so the element that meets the contact needn't be the one that usually ends this face"], "electron_barrier_eV": 3.43, "hole_barrier_eV": 2.18, "hse06_band_gap_eV": 5.61, "interface_energy_J_per_m2": 1.6, "interface_energy_with_no_reservoir_J_per_m2": 2.91, "values_are": "means over the cells", "cells_without_a_result": 0, "barrier_standard_error_eV": 0.27, "barrier_standard_error_is": "from the 0.27 eV by which such a contact's cells usually scatter", "chemical_potentials_against_the_elements_eV": {"Al": -1.63, "N": -1.63, "Sc": -1.37, "B": -0.69}, "cells": [{"contact_face": "(0001)", "contact_strains_percent": [-1.2, -1.2], "area_angstrom2": 25.1, "formula": "Al27B24N27Sc15", "electron_barrier_eV": 3.43, "hole_barrier_eV": 2.18, "interface_energy_J_per_m2": 1.6, "rough_electron_barrier_at_the_opposite_face_eV": 0.67, "k_mesh": [6, 6, 1], "largest_force_eV_per_angstrom": 0.015, "relaxation_settled": true, "thickest_mixed_layer_angstrom": 0.0, "contact_atoms": 39, "contact_atoms_over_3.6_angstrom_from_the_semiconductors": 30, "structure_from_the_learned_potential": {"lattice_angstrom": [[0.0, 5.38, 0.0], [-4.659, -2.69, 0.0], [-0.003, 1.8, 38.947]], "species": ["B", "B", "B", "B", "B", "B", "Sc", "Sc", "Sc", "N", "N", "N", "Al", "Al", "Al", "N", "N", "N", "Al", "Al", "Al", "N", "N", "N", "Al", "Al", "Al", "N", "N", "N", "Al", "Al", "Al", "N", "N", "N", "Al", "Al", "Al", "N", "N", "N", "Al", "Al", "Al", "N", "N", "N", "Al", "Al", "Al", "N", "N", "N", "Al", "Al", "Al", "N", "N", "N", "Al", "Al", "Al", "Sc", "Sc", "Sc", "B", "B", "B", "B", "B", "B", "Sc", "Sc", "Sc", "B", "B", "B", "B", "B", "B", "Sc", "Sc", "Sc", "B", "B", "B", "B", "B", "B", "Sc", "Sc", "Sc"], "cartesian_positions_angstrom": [[-1.552, 2.685, -13.775], [0.001, -0.005, -13.775], [-3.105, -0.005, -13.775], [-4.657, -0.902, -13.722], [-3.104, 1.788, -13.722], [-1.552, 4.478, -13.722], [-3.104, -1.795, -12.051], [-1.552, 0.894, -12.051], [0.002, 3.584, -12.051], [-3.104, -0.001, -10.388], [-4.657, -2.691, -10.388], [-1.552, 2.689, -10.388], [-4.657, -0.898, -9.654], [-3.104, 1.792, -9.654], [-1.551, -0.898, -9.654], [-0.0, 1.793, -7.804], [-3.106, 1.792, -7.804], [-1.552, -0.897, -7.804], [-1.554, 2.689, -7.156], [-3.106, -0.001, -7.156], [-0.0, -0.0, -7.156], [-3.106, -0.001, -5.292], [-0.0, -0.001, -5.292], [-1.553, 2.689, -5.292], [-0.0, 1.793, -4.66], [-1.553, 4.482, -4.66], [-3.106, 1.793, -4.66], [0.0, 1.793, -2.781], [-1.553, 4.483, -2.781], [-3.106, 1.793, -2.781], [-3.106, 0.0, -2.193], [0.0, 0.0, -2.193], [-1.553, 2.69, -2.193], [-3.106, 0.0, -0.294], [0.0, 0.0, -0.294], [-1.553, 2.69, -0.294], [0.0, 1.793, 0.294], [-1.553, 4.483, 0.294], [-3.106, 1.793, 0.294], [0.0, 1.793, 2.193], [-1.553, 4.483, 2.193], [-3.106, 1.793, 2.193], [-3.106, 0.0, 2.781], [0.0, 0.0, 2.781], [-1.553, 2.69, 2.781], [-3.106, 0.0, 4.688], [0.0, 0.0, 4.688], [-1.553, 2.69, 4.688], [0.0, 1.794, 5.263], [-1.553, 4.483, 5.263], [-3.106, 1.794, 5.263], [-3.106, 1.794, 7.175], [-4.659, -0.895, 7.175], [-1.552, 4.484, 7.175], [-1.553, 2.691, 7.74], [-3.106, 0.001, 7.74], [-4.659, -2.688, 7.74], [-3.109, 0.001, 9.657], [-1.556, 2.691, 9.657], [-0.003, 0.001, 9.657], [-1.556, -0.896, 10.253], [-0.003, 1.794, 10.253], [-3.109, 1.794, 10.253], [-3.113, -0.0, 12.747], [-0.007, -0.0, 12.747], [-1.56, 2.69, 12.747], [-0.004, 3.582, 14.519], [-3.11, 3.582, 14.519], [-1.557, 0.893, 14.519], [-3.112, 1.79, 14.521], [-1.558, 4.479, 14.521], [-0.006, 1.79, 14.521], [-3.11, 0.0, 16.294], [-0.004, 0.0, 16.294], [-1.557, 2.69, 16.294], [-3.109, 3.584, 18.069], [-0.003, 3.584, 18.069], [-1.556, 0.895, 18.069], [-1.557, -0.898, 18.07], [-3.11, 1.792, 18.07], [-0.004, 1.792, 18.07], [-3.11, 0.002, 19.85], [-0.004, 0.002, 19.85], [-1.557, 2.692, 19.85], [-3.108, 3.586, 21.63], [-0.002, 3.586, 21.63], [-1.555, 0.897, 21.63], [-1.556, -0.896, 21.626], [-3.109, 1.794, 21.626], [-0.003, 1.794, 21.626], [-3.109, 0.004, 23.403], [-0.004, 0.004, 23.403], [-1.556, 2.694, 23.403]]}, "structure_relaxed_in_r2scan": {"lattice_angstrom": [[0.0, 5.38, 0.0], [-4.659, -2.69, 0.0], [0.0, 1.793, 38.888]], "species": ["B", "B", "B", "B", "B", "B", "Sc", "Sc", "Sc", "N", "N", "N", "Al", "Al", "Al", "N", "N", "N", "Al", "Al", "Al", "N", "N", "N", "Al", "Al", "Al", "N", "N", "N", "Al", "Al", "Al", "N", "N", "N", "Al", "Al", "Al", "N", "N", "N", "Al", "Al", "Al", "N", "N", "N", "Al", "Al", "Al", "N", "N", "N", "Al", "Al", "Al", "N", "N", "N", "Al", "Al", "Al", "Sc", "Sc", "Sc", "B", "B", "B", "B", "B", "B", "Sc", "Sc", "Sc", "B", "B", "B", "B", "B", "B", "Sc", "Sc", "Sc", "B", "B", "B", "B", "B", "B", "Sc", "Sc", "Sc"], "cartesian_positions_angstrom": [[-1.555, 2.69, -13.734], [-0.002, 0.0, -13.734], [-3.108, 0.0, -13.734], [-4.661, -0.896, -13.691], [-3.108, 1.794, -13.691], [-1.556, 4.484, -13.691], [-3.109, -1.792, -12.038], [-1.556, 0.898, -12.038], [-0.003, 3.587, -12.038], [-3.105, -0.001, -10.318], [-4.658, -2.691, -10.318], [-1.552, 2.689, -10.318], [-4.658, -0.897, -9.658], [-3.106, 1.793, -9.658], [-1.552, -0.897, -9.658], [0.0, 1.793, -7.772], [-3.106, 1.793, -7.772], [-1.553, -0.897, -7.772], [-1.553, 2.689, -7.17], [-3.106, -0.0, -7.17], [0.0, -0.0, -7.17], [-3.106, -0.0, -5.279], [0.0, -0.0, -5.279], [-1.553, 2.69, -5.279], [0.0, 1.793, -4.672], [-1.553, 4.483, -4.672], [-3.106, 1.793, -4.672], [0.0, 1.793, -2.781], [-1.553, 4.483, -2.781], [-3.106, 1.793, -2.781], [-3.106, 0.0, -2.193], [0.0, 0.0, -2.193], [-1.553, 2.69, -2.193], [-3.106, 0.0, -0.294], [0.0, 0.0, -0.294], [-1.553, 2.69, -0.294], [0.0, 1.793, 0.294], [-1.553, 4.483, 0.294], [-3.106, 1.793, 0.294], [0.0, 1.793, 2.193], [-1.553, 4.483, 2.193], [-3.106, 1.793, 2.193], [-3.106, 0.0, 2.781], [0.0, 0.0, 2.781], [-1.553, 2.69, 2.781], [-3.107, 0.0, 4.671], [-0.001, 0.0, 4.671], [-1.554, 2.69, 4.671], [-0.001, 1.794, 5.278], [-1.554, 4.483, 5.278], [-3.107, 1.794, 5.278], [-3.108, 1.794, 7.168], [-4.661, -0.896, 7.168], [-1.555, 4.484, 7.168], [-1.555, 2.69, 7.776], [-3.108, 0.001, 7.776], [-4.661, -2.689, 7.776], [-3.109, 0.001, 9.666], [-1.556, 2.691, 9.666], [-0.003, 0.001, 9.666], [-1.556, -0.895, 10.298], [-0.004, 1.794, 10.298], [-3.109, 1.794, 10.298], [-3.107, -0.001, 12.774], [-0.001, -0.001, 12.774], [-1.554, 2.689, 12.774], [-0.002, 3.586, 14.533], [-3.107, 3.586, 14.533], [-1.554, 0.896, 14.533], [-3.106, 1.792, 14.538], [-1.554, 4.482, 14.538], [-0.001, 1.792, 14.538], [-3.107, -0.001, 16.314], [-0.001, -0.001, 16.314], [-1.554, 2.689, 16.314], [-3.107, 3.586, 18.082], [-0.001, 3.586, 18.082], [-1.554, 0.896, 18.082], [-1.555, -0.897, 18.081], [-3.108, 1.793, 18.081], [-0.002, 1.793, 18.081], [-3.107, -0.0, 19.852], [-0.001, -0.0, 19.852], [-1.554, 2.689, 19.852], [-3.107, 3.586, 21.622], [-0.001, 3.586, 21.622], [-1.554, 0.896, 21.622], [-1.554, -0.897, 21.622], [-3.107, 1.793, 21.622], [-0.002, 1.793, 21.622], [-3.108, -0.0, 23.384], [-0.002, -0.0, 23.384], [-1.554, 2.69, 23.384]]}}], "notes_on_the_results": {"notes": ["the search could add or remove atoms at the chemical potentials given, as if from a reservoir, and the interface energy includes what that gained; had the two crystals been their only source, with pure elements left over, the same cells would give 2.91 J/m², or less if those elements reacted in turn"]}, "run_times": ["structure search with the learned potential PET-MAD, 2 runs (93 to 217 atoms): 629 to 1,054 s each on 16 vCPUs (AMD EPYC).", "r²SCAN relaxation in our DFT code (93 atoms): 97 s on 16 vCPUs (AMD EPYC).", "r²SCAN single point in our DFT code (93 atoms): 186 s on 16 vCPUs (Intel Xeon)."]}